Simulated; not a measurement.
{"formula": "Ba2BiFeSe5", "space_group": "Pnma", "property": "vacancy", "of": {"defect": "Ba vacancy", "charge": 0}, "method": {"name": "r²SCAN+rVV10 supercell, relaxed in a fixed cell", "program": "dft", "known_error": "In 25 pure metals the vacancy's energy was 0.3 eV from the measured one on average and up to 1.1 eV off, and five vacancies other than O's in compounds with a gap were 0.2 to 1.1 eV too low; no alloy or metallic compound was checked, and of magnetic compounds only two oxides, whose O vacancies were 0.3 and 0.9 eV too high."}, "notes": ["It is in an antiferromagnetic supercell of 72 atoms that repeats every 9.2 Å.", "In the compound the chemical potential of Ba is at most its element's, and wherever it is lower, the vacancy costs less by as much.", "Only the neutral defect was calculated, though in a crystal with a gap a charged one may cost less.", "The values leave out spin–orbit coupling.", "The remaining notes are on the crystal's structure and ground state.", "Without a U, the gap in r²SCAN+rVV10 of a compound with moments on an open d shell can be several times too narrow.", "r²SCAN+rVV10 can choose the wrong magnetic order, or give one to a crystal that really has none."], "structure": {"cell": {"a": 12.631, "b": 9.175, "c": 9.185}, "sites": [["Ba", "8d", 0.1761, 0.0089, 0.1157], ["Bi", "4c", 0.4793, 0.25, 0.9724], ["Fe", "4c", 0.4022, 0.25, 0.3293], ["Se", "4c", 0.0052, 0.25, 0.961], ["Se", "4c", 0.2199, 0.25, 0.3857], ["Se", "4c", 0.2802, 0.25, 0.8709], ["Se", "8d", 0.0585, 0.5386, 0.6851]], "relaxed_in": "r²SCAN+rVV10", "starting_structure": "a calculated one from the Materials Cloud three-dimensional crystals database, as copied in the data set Massive Atomic Diversity"}, "values": {"formation_energy_with_its_atom_put_in_its_element_eV": 7.22, "the_same_with_no_atom_moved_eV": 7.49, "element_as": "bcc Ba (space group Im-3m)", "change_of_net_moment_muB": 0.0}, "ground_state": {"method": "r²SCAN+rVV10", "program": "dft", "energy_above_hull_meV_per_atom": 0, "magnetic_order": "antiferromagnetic"}, "notes_on_the_results": {"notes": ["A magnetic order or a slight distortion makes its Ba atoms unlike, and this is the cheapest that was calculated.", "Relaxing moves the nearest atoms: 8 Se by between 0.05 Å inwards and 0.20 Å outwards; 1 Fe by 0.02 Å inwards.", "The crystal's gap in r²SCAN+rVV10 is 1.11 eV, and the vacancy leaves 2.0 empty states about 0.2 eV above the valence band.", "A learned potential (PET-OMat) gave DFT its first guesses, and found no other low minimum by pushing the atoms around this vacancy. Eight further starting structures for DFT had a new bond between two of the vacancy's anions. Those gave no clearly lower form. Also relaxed: another Ba, 0.04 eV higher (its largest move is Se's 0.26 Å)."]}, "run_times": {"this_property": ["The learned potential PET-OMat, relaxations of a supercell with a vacancy (71 atoms, 2 defect positions): 51 s on 16 vCPUs (AMD EPYC).", "r²SCAN+rVV10 relaxation in a fixed cell, 11 runs (2 k-points, spin-polarised): from 66 s (71 atoms, 6 steps) to 2.2 min (71 atoms, 12 steps) on 16 vCPUs (AMD EPYC), summing to 18 min.", "r²SCAN+rVV10 single point, 17 runs (spin-polarised): from 25 s (72 atoms, 2 k-points) to 2.7 min (71 atoms, 12 k-points) on 16 vCPUs (AMD EPYC), summing to 17 min.", "Together these used 9.6 vCPU-hours.", "Its runs, timed or not, include those on the perfect crystal, but not any shared ones behind its element's energy."]}}